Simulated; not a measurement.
{"formula": "BaPdInSi2", "space_group": "I4mm", "property": "plasma frequency and Fermi velocity", "method": {"name": "r²SCAN", "program": "The DFT code and BoltzTraP2 26.3.1", "known_error": "In our tests on 28 metals, its plasma frequencies missed the measured ones by 13% in the median and were mostly too high, most of all in the magnets Fe and FeSn, at 1.7 and 2.6 times the measured."}, "notes": ["BoltzTraP2 interpolated the bands from 399 irreducible k-points. The sums over the Fermi surface are at 300 K, without spin–orbit coupling. The plasma frequency is Drude's, unscreened. All electrons are taken to have one mean free path λ, which isn't calculated. Correlations that make electrons heavier are left out."], "values": {"plasma_frequency_eV": 4.23, "rms_fermi_velocity_1e5_m_per_s": 7.42, "resistivity_times_mean_free_path_1e-16_ohm_m2": 20.9, "lowest_plasma_frequency_eV": 4.15, "highest_plasma_frequency_eV": 4.38, "resistivity_times_mean_free_path_along_best_axis_1e-16_ohm_m2": 19.6, "resistivity_times_mean_free_path_along_worst_axis_1e-16_ohm_m2": 21.6}, "structure": {"cell": {"a": 4.579, "c": 10.737}, "sites": [["Ba", "2a", 0, 0, 0], ["Pd", "2a", 0, 0, 0.3446], ["In", "2a", 0, 0, 0.6068], ["Si", "4b", 0, 0.5, 0.2574]], "relaxed_in": "r²SCAN", "starting_structure": "a calculated one from the Open Quantum Materials Database"}, "ground_state": {"method": "r²SCAN", "program": "dft", "energy_above_hull_meV_per_atom": 116, "magnetic_order": "none"}, "notes_on_the_results": {"notes": ["The plasma frequency is 4.15 eV in the ab plane and 4.38 along c, with a root mean square of 4.23. On their own k-mesh, these sums have 0.28 states per eV and atom at the Fermi level.", "The resistivity times λ is 21.6 × 10⁻¹⁶ Ω m² in the ab plane and 19.6 along c, with a harmonic mean of 20.9."]}, "run_times": {"this_property": ["r²SCAN single point with band energies, 4 runs (5 atoms, 400 k-points): from 21 s (bands at 66 k-points) to 53 s (bands at 320 k-points) on 4 vCPUs (Intel Xeon), summing to 2.6 min.", "r²SCAN single point with band energies (5 atoms, 400 k-points, bands at 399 k-points): 10 s on 16 vCPUs (Intel Xeon).", "BoltzTraP2, band interpolation and Boltzmann transport, 3 runs (5 atoms, 4 bands): from 9 s (66 irreducible k-points) to 11 s (180 irreducible k-points) on 4 vCPUs (AMD EPYC), summing to 30 s.", "Together these used 15 vCPU-minutes."]}}